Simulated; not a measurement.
{"formula": "Ca2SiO3(OH)2", "space_group": "Pbca", "property": "refractive index and optical absorption", "method": {"name": "r²SCAN by independent particles, moved to HSE06's gap, without excitons, local fields, phonons or spin–orbit coupling", "program": "dft", "known_error": "In our tests on 54 crystals with direct gaps over 1.2 eV, it missed the refractive index measured below the gap by 3% on average, while Abbe numbers were about a quarter too high, and absorption near the edge was often only half the measured."}, "notes": ["The onsets share the error of HSE06's gap. In our tests on 19 crystals other than halides to which it gave over 6 eV, HSE06 missed the measured gap, mostly an edge of absorption, by 0.65 eV on average, and was usually too narrow.", "The remaining notes are on the crystal's structure and ground state.", "The gap in r²SCAN is typically 20 to 30% too narrow, by our tests."], "structure": {"cell": {"a": 9.169, "b": 10.652, "c": 9.439}, "sites": [["Ca", "8c", 0.0054, 0.1117, 0.1546], ["Ca", "8c", 0.1695, 0.0688, 0.5164], ["H", "8c", 0.0587, 0.6204, 0.7614], ["H", "8c", 0.1002, 0.6766, 0.0688], ["Si", "8c", 0.2133, 0.1594, 0.8317], ["O", "8c", 0.0476, 0.6046, 0.1051], ["O", "8c", 0.0992, 0.1909, 0.7054], ["O", "8c", 0.1382, 0.0645, 0.9453], ["O", "8c", 0.1529, 0.5726, 0.7521], ["O", "8c", 0.2066, 0.7207, 0.4]], "relaxed_in": "r²SCAN", "starting_structure": "a measured one from the Crystallography Open Database"}, "values": {"refractive_index_at_long_wavelengths": 1.62, "electronic_permittivity": 2.64, "refractive_index_at_589_nm": 1.64, "refractive_index_at_589_nm_by_polarisation": {"along a": 1.65, "along b": 1.64, "along c": 1.63}, "birefringence_at_long_wavelengths": 0.015, "birefringence_at_589_nm": 0.015, "abbe_number": 65, "onset_of_direct_absorption_at_1_per_μm_eV": 6.84, "onset_above_band_gap_eV": 0.34, "onset_of_direct_absorption_at_10_per_μm_eV": 7.89, "direct_absorption_at_589_nm_per_μm": 0, "efficiency_of_an_ideal_solar_cell_0.5_μm_thick_by_direct_absorption_percent": 0.0}, "measured": ["Measured: refractive index 1.614 (α-dicalcium silicate hydrate, orthorhombic, at 589 nm, least principal value).", "Measured: refractive index 1.62 (α-dicalcium silicate hydrate, orthorhombic, at 589 nm, middle principal value).", "Measured: refractive index 1.633 (α-dicalcium silicate hydrate, orthorhombic, at 589 nm, greatest principal value).", "Measured on Ca2SiO3(OH)2 (hillebrandite, Cmc21): size of the birefringence 0.007 (single crystal, at 589 nm)."], "ground_state": {"method": "r²SCAN", "program": "dft", "energy_above_hull_meV_per_atom": 0, "magnetic_order": "none"}, "notes_on_the_results": {"notes": ["Every transition is moved up by 1.08 eV, which makes the least direct gap 6.50 eV, as in HSE06. That is also its band gap.", "The transition across r²SCAN's least direct gap, at Γ, is weak: its Kane energy 2|p|²/m is 0.02 eV, as a mean over polarisations (0.00 along a, 0.00 along b and 0.06 along c). The first transition at that point whose mean Kane energy is 1 eV or more lies 0.22 eV higher.", "Direct absorption that is under 1 per μm, but can still matter in a thick piece, begins at the least direct gap of 6.50 eV.", "Some polarisation reaches 1 per μm at 6.74 eV, and at 7.03 eV all of them do, a spread of 0.29 eV. By axis, it is first reached at 6.74 eV along a, 7.03 eV along b and 6.88 eV along c.", "Up to 14 eV, the mean ε₂, smoothed by 0.1 eV, has peaks of 3.1 at 10.2 eV and 3.1 at 12.0 eV."]}, "run_times": {"this_property": ["HSE06 single point with band energies (80 atoms, 8 k-points, bands at 4 k-points): 50 s on 32 vCPUs (AMD EPYC).", "r²SCAN single point with independent-particle optics (80 atoms, 3×3×3 k-mesh, 514 bands, k·p interpolation between the k-points): 1.9 min on 16 vCPUs (AMD EPYC).", "r²SCAN single point with independent-particle optics (80 atoms, 3×3×3 k-mesh, 1 k-point for the optics, 217 empty bands): 49 s on 16 vCPUs (AMD EPYC).", "Together these used 70 vCPU-minutes."]}}